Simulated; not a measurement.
{"formula": "Ba2Ca2BiPO", "space_group": "I4mm", "property": "effective masses", "method": {"name": "r²SCAN+rVV10 without spin–orbit coupling or phonons, as the bare bands' conductivity masses, averaged over each edge's carriers at 300 K", "program": "The DFT code and BoltzTraP2 26.3.1"}, "notes": ["A carrier's mass is the harmonic mean over directions.", "The distance to the next band is the least at one k-point, among the states within 0.1 eV of the edge.", "Spin–orbit coupling on its heavy atoms can change the masses markedly.", "Coordinates of k are in the reciprocal axes of the conventional cell.", "The remaining notes are on the crystal's structure and ground state.", "The ground state's two gaps alone don't show whether spin–orbit coupling has inverted the bands.", "Without spin–orbit coupling, the gap in r²SCAN+rVV10 of a compound of Pb, Bi or Po can be far wider than the real one, as it is in PbTe and Bi₂Te₃.", "With spin–orbit coupling a gap in r²SCAN+rVV10 is usually too narrow, unless the bands are inverted, so it needn't be nearer the real one than the gap without."], "caution": "Some of these results are doubtful; see the notes after them.", "values": {"electron_mass_mₑ": 0.23, "electron_masses_by_direction_mₑ": {"in the ab plane": 0.16, "along c": 1.4}, "electron_density_of_states_mass_mₑ": 0.3, "effective_density_of_conduction_states_at_300_K_per_cm3": 4.2e+18, "conduction_bottom_at": "zone-boundary point k = (0, 0, 1)", "distance_to_the_next_conduction_band_eV": 1.06, "hole_mass_mₑ": 0.31, "hole_masses_by_direction_mₑ": {"in the ab plane": 0.22, "along c": 2.8}, "hole_density_of_states_mass_mₑ": 0.87, "effective_density_of_valence_states_at_300_K_per_cm3": 2e+19, "valence_top_at": "zone-boundary point k = (0, 0, 1)", "distance_to_the_next_valence_band_eV": 0.0}, "structure": {"cell": {"a": 4.769, "c": 17.398}, "sites": [["Ba", "2a", 0, 0, 0], ["Ba", "2a", 0, 0, 0.3401], ["Ca", "4b", 0, 0.5, 0.1563], ["Bi", "2a", 0, 0, 0.7905], ["P", "2a", 0, 0, 0.5407], ["O", "2a", 0, 0, 0.1526]], "relaxed_in": "r²SCAN+rVV10", "starting_structure": "a calculated one from the Open Quantum Materials Database"}, "ground_state": {"method": "r²SCAN+rVV10", "program": "dft", "energy_above_hull_meV_per_atom": 21, "magnetic_order": "none"}, "notes_on_the_results": {"notes": ["Two bands meet at the valence top.", "Spin–orbit coupling may invert these bands, which would make these masses false."], "on_the_method": {"known_error": "Spin–orbit coupling takes much of this crystal's gap, so these masses can be far off, which our tests don't cover."}}, "run_times": {"this_property": ["r²SCAN+rVV10 single point with band energies, 4 runs (7 atoms, 147 k-points): from 11 s (bands at 1 k-point) to 25 s (bands at 86 k-points) on 4 vCPUs (AMD EPYC), summing to 68 s.", "r²SCAN+rVV10 single point with band energies, 3 runs (7 atoms, 147 k-points): from 11 s (bands at 241 k-points) to 18 s (bands at 320 k-points) on 16 vCPUs (AMD EPYC), summing to 43 s.", "BoltzTraP2, band interpolation and Boltzmann transport (7 atoms, 3 bands, 392 irreducible k-points): 11 s on 4 vCPUs (AMD EPYC).", "Together these used 17 vCPU-minutes."]}}